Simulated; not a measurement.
{"material": "amorphous Ge₄₂S₃₈Te₂₀", "nominal_atomic_percent": {"Ge": 42.0, "S": 38.0, "Te": 20.0}, "how_its_cells_were_made": "A learned potential (a NEP) cooled 6 melts of about 100 atoms (starting temperature 1200 K) at 0.7 K/ps, under 0.3 GPa, and another, PET-MAD, annealed them. VASP, in r²SCAN+rVV10 without spin, then relaxed each glass's atoms and volume at 0 K. The melts were cooled under a load, which was chosen to bring six trial glasses near their measured densities. So fast a quench leaves more disorder than a real glass has, and the composition may really crystallise or unmix.", "cell": "Number 6 of 6. One cell's values scatter about the glass's.", "atoms_in_the_cell": {"Ge": 42, "S": 38, "Te": 20}, "structure": {"method": "A learned potential's quench, last relaxed in r²SCAN+rVV10 by our DFT code.", "cubic_cell_side_angstrom": 14.09, "positions_angstrom": {"Ge": [[9.73, 10.55, 8.57], [2.85, 7.34, 11.39], [5.8, 10.94, 8.97], [4.89, 8.95, 12.84], [5.23, 12.32, 1.12], [0.58, 1.31, 1.88], [3.34, 3.74, 2.14], [10.72, 2.95, 8.16], [9.13, 7.04, 2.94], [12.98, 10.75, 8.6], [0.76, 7.15, 8.69], [3.14, 4.46, 6.87], [10.98, 13.11, 1.12], [11.42, 13.2, 10.49], [11.77, 7.6, 8.02], [10.13, 1.58, 4.17], [9.48, 6.6, 6.22], [8.59, 4.87, 12.32], [4.0, 12.69, 9.63], [2.49, 12.83, 0.37], [10.01, 2.44, 11.64], [2.03, 2.74, 11.89], [11.57, 13.09, 6.69], [7.08, 1.64, 13.34], [13.95, 13.2, 3.1], [4.89, 1.14, 7.92], [9.07, 7.91, 13.72], [12.97, 5.01, 5.71], [13.53, 4.71, 1.23], [3.27, 2.84, 8.73], [5.51, 12.36, 4.89], [5.25, 1.56, 11.63], [8.88, 3.73, 4.3], [5.66, 8.77, 6.45], [5.66, 3.43, 5.6], [1.39, 5.94, 0.15], [8.62, 13.21, 2.37], [6.89, 10.36, 12.43], [12.09, 7.99, 1.56], [0.85, 9.52, 2.5], [1.44, 10.84, 5.66], [2.41, 7.71, 1.64]], "S": [[13.08, 13.02, 8.7], [0.03, 9.42, 4.62], [2.88, 6.51, 9.33], [13.28, 6.53, 2.74], [2.99, 4.4, 14.04], [7.58, 10.34, 10.33], [8.4, 7.03, 11.79], [11.58, 7.06, 5.59], [11.95, 12.31, 3.14], [11.19, 7.21, 13.76], [2.68, 0.61, 1.74], [6.65, 1.72, 6.64], [10.46, 8.83, 2.81], [10.61, 4.15, 12.95], [3.96, 13.3, 7.32], [7.96, 7.41, 4.78], [3.11, 9.58, 11.6], [8.43, 3.58, 10.48], [9.41, 7.46, 8.22], [0.86, 3.46, 2.77], [3.51, 2.89, 5.23], [8.85, 13.9, 4.56], [4.81, 8.96, 8.55], [8.98, 4.44, 6.45], [5.28, 5.24, 6.86], [0.87, 6.69, 12.17], [4.75, 6.77, 12.4], [6.18, 12.37, 13.04], [9.01, 0.7, 12.66], [3.37, 0.89, 12.54], [6.71, 3.86, 3.69], [11.62, 10.34, 6.89], [1.59, 11.7, 2.46], [7.69, 7.17, 1.24], [8.85, 10.1, 13.55], [10.11, 5.03, 2.93], [13.33, 9.68, 0.92], [5.87, 0.22, 9.83]], "Te": [[3.82, 10.14, 4.76], [11.65, 9.9, 10.6], [7.2, 11.12, 6.67], [4.46, 9.33, 1.23], [7.13, 11.08, 2.9], [4.69, 3.9, 10.65], [13.82, 1.68, 13.47], [1.45, 6.42, 6.14], [6.96, 4.09, 0.05], [12.15, 1.82, 10.38], [9.51, 13.39, 8.58], [6.53, 0.76, 1.63], [0.65, 13.33, 5.62], [12.04, 1.85, 5.97], [1.39, 10.05, 8.2], [13.94, 13.04, 13.38], [11.1, 1.66, 1.8], [1.38, 1.34, 9.38], [12.71, 4.81, 8.41], [3.66, 6.21, 3.29]]}}, "density": {"method": "The volume that VASP's r²SCAN+rVV10 gave after the learned potential's quench.", "known_error": "It was about 4% under the measured density in 32 chalcogenide glasses and films.", "g_per_cm3": 4.05}, "thermal_conductivity": {"method": "Calculated by the harmonic theory of Allen and Feldman, in r²SCAN+rVV10 without spin, by our plane-wave PAW DFT code. That relaxed the cell's atoms again at its volume, to 0.003 eV/Å, and found its force constants by perturbation theory, at 300 eV and Γ. They were interpolated to 4×4×4 wavevectors, with the long-ranged forces of the Born charges. A mode's diffusivity sums its couplings to the others by the heat flux, and we gave that sum's delta function a Gaussian's standard deviation of 0.48 meV, which is four spacings of the lower half of the modes. The modes have Bose–Einstein statistics, and the structure is frozen at every temperature. Anharmonicity, the long free paths of sound waves, any electrons' heat and a film's interfaces are left out.", "known_error": "It usually reads low, and it failed its check on changes. For about 35 chalcogenide glasses and films at room temperature, it gave a median of about 0.75 of the measured value, and 0.6 to 1.15 for eight in ten. Most bulk selenides read about 0.7, as did Ge₂Sb₂Te₅, the best-measured film, while one laboratory's films and two Te-rich glasses mostly read high. It followed the changes among bulk Ge–Ga–Se glasses, but among like tellurides it did worse than assuming none. Other temperatures are unchecked, and many such glasses soften or crystallise below 600 K.", "at_300_k_w_per_m_k": 0.182, "along_x_y_and_z_at_300_k_w_per_m_k": [0.169, 0.206, 0.172], "by_temperature_w_per_m_k": {"100 K": 0.159, "150 K": 0.172, "200 K": 0.177, "250 K": 0.181, "300 K": 0.182, "400 K": 0.184, "500 K": 0.185, "600 K": 0.186}}, "dielectric_response": {"method": "Perturbation theory in r²SCAN+rVV10 by our DFT code, on one shifted k-point, with the ions' part from the harmonic modes at Γ. One soft mode can dominate that part in a cell.", "known_error": "These weren't checked against measurements, and defect levels in a quenched cell's gap can inflate them. In 99 chalcogenide cells the electronic constant was a median 6% above that of a method in VASP, and the static one 9%. In this cell, the program warned that the k-points may be too few for this response.", "electronic_dielectric_constant": 9.05, "static_dielectric_constant": 32.0, "mean_born_charges_e": {"Ge": 2.29, "S": -1.8, "Te": -1.39}}, "run_times": ["r²SCAN+rVV10 relaxation, perturbation theory with a field and Allen–Feldman sums in our DFT code (100 atoms): 818 s on 16 vCPUs (AMD EPYC)."]}